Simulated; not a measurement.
{"formula": "Ca3La2Sn4", "space_group": "P2_1/c", "property": "Mössbauer parameters", "of": {"nucleus": "119Sn"}, "method": {"name": "r²SCAN", "program": "dft", "known_error": "In our tests its isomer shifts missed 27 measured ones by 0.12 mm/s on average, and its splittings were typically a quarter off, and too large for tin(II)."}, "notes": ["The parameters are for atoms at rest. Velocities are for the γ ray of 23.87 keV. The splitting has the sign of eQVzz, for the excited level's tabulated quadrupole moment Q of −132 mb (Stone, IAEA, INDC(NDS)-0833, 2021). A site's number counts its element's sites in the structure's order.", "The isomer shift is against CaSnO₃ or SnO₂, from the density at the nucleus by a straight line that is fitted to the measured shifts of 27 sites. How well it ranks similar crystals hasn't been tested.", "Spin–orbit coupling is left out, which can move the gradients at and beside Sn. In our tests it moved some heavy elements' by next to nothing, and Bi's in Bi₂Se₃ by over half."], "caution": "The crystal's structure or ground state is in some doubt; see the notes after the results.", "structure": {"cell": {"a": 8.536, "b": 8.585, "c": 8.03, "beta": 106.68}, "sites": [["Ca", "2a", 0, 0, 0], ["Ca", "4e", 0.2542, 0.1742, 0.7499], ["La", "4e", 0.3051, 0.6866, 0.9259], ["Sn", "4e", 0.0112, 0.6233, 0.127], ["Sn", "4e", 0.4222, 0.0316, 0.1407]], "relaxed_in": "r²SCAN", "starting_structure": "a guess, made by putting other elements into another crystal's structure, and relaxing or resizing it with learned potentials"}, "values": {"sites": {"Sn1": {"isomer_shift_mm_per_s": 1.88, "quadrupole_splitting_mm_per_s": -1.55, "Vzz_1e21_V_per_m2": 18.6, "asymmetry": 0.17, "Vzz_axis": "towards a neighbouring Sn"}, "Sn2": {"isomer_shift_mm_per_s": 1.9, "quadrupole_splitting_mm_per_s": -1.68, "Vzz_1e21_V_per_m2": 19.6, "asymmetry": 0.44, "Vzz_axis": "towards a neighbouring Sn"}}, "mean_isomer_shift_mm_per_s": 1.89}, "ground_state": {"method": "r²SCAN", "program": "dft", "energy_above_hull_meV_per_atom": 0, "magnetic_order": "none"}, "notes_on_the_results": {"notes": ["By Löwdin's projections, Sn1's valence shell holds 1.40 s and 3.30 p electrons, of which the p orbital along the axis of Vzz holds 0.89 electrons, and the two across it 1.21 each on average; Sn2's valence shell holds 1.42 s and 3.26 p electrons, of which the p orbital along the axis of Vzz holds 0.88 electrons, and the two across it 1.19 each on average. These counts move charge from anions to cations, so they compare only between sites with like neighbours, and to about 0.03 electron. In our tests such counts followed large changes of a gradient, but not always those of about 10%. In a few test crystals an s electron was worth about +3.6 mm/s of shift, and a p electron −0.4.", "The remaining notes are on the crystal's structure and ground state.", "In r²SCAN, a gap as narrow as this crystal's is often half the real one, or less."]}, "run_times": {"this_property": ["r²SCAN single point with electric field gradients (18 atoms, 72 k-points): 16 s on 16 vCPUs (AMD EPYC).", "r²SCAN single point (18 atoms, 72 k-points): 21 s on 16 vCPUs (AMD EPYC).", "Together these used 9.9 vCPU-minutes."]}}